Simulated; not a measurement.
{"material": "amorphous SiO₂/largely crystalline HfO₂ with an oxide layer of 75% Ga and 25% Mo", "family": "dipole layers between amorphous silica and largely crystalline hafnia", "design": {"dopant": "Mo", "codopant": "Ga", "share": 75}, "added_cations_1e14_per_cm2": {"Ga": 5.44, "Mo": 1.81}, "method": "Learned potentials made this structure. NEP89 quenched the two films, and PET-MAD relaxed them, and then, with every mass set to 25 u, melted the middle of the stack at 5000 K, held it at 3200 K for 4.5 ps, cooled it to 1400 K in 9 ps and then to 100 K, and relaxed it. r²SCAN at 500 eV (PAW, Γ point, dipole correction) then relaxed it for up to 12 steps, towards 0.12 eV/Å. Atoms tagged 0 stayed where the potentials put them, and those tagged 2 moved as one body. The undoped stacks' and crystalline oxides' values were calculated beforehand in the DFT code, with the same PAW files. A threshold shift is the vacuum step of a blank, which is the same stack with a layer of HfO₂, less this stack's.", "check_against_measurements": "This method missed its check: for six elements, differences between mean shifts were 0.32 V off, where 0.25 was allowed and predicting no change gives 0.44. That supports a large change's direction, and not its size. The other quantities are unchecked. No measured shift was compared for Ga. No measured shift was compared for Mo.", "limits": "There is no silicon channel, gate metal or fixed charge, and the layer was put at the interface by hand. The potentials have no explicit long-range electrostatics. PET-MAD's energies favour large dipoles more than r²SCAN's do, so it probably exaggerates differences between layers. The slab's free faces can set its gap. The melt's height is fixed by an assumed volume for each oxide, which the added thickness mostly repeats.", "note": "This is one small glass. Its step scatters from glass to glass by 0.6 to 1.2 V, depending on the layer, so only the mean of many is a prediction. A state's shares are as the DFT code divides it among the atoms, and another division would give other shares.", "zero_of_the_shifts": "The blank only adds HfO₂ to HfO₂, which should shift nothing, yet its vacuum step lies 0.26 ± 0.05 V from that of the stack with no layer, for an unknown cause. So the zero of these shifts is unsure by about that much, and those from the blank were mostly more negative than the measured ones.", "threshold_shift_of_all_cells_V": {"mean": 0.204, "standard_error": 0.068, "cells": 126, "mean_from_the_stack_with_no_layer": 0.467}, "r2SCAN": {"vacuum_step_hafnia_less_silica_eV": -2.264, "slab_gap_eV": 2.889, "highest_filled_state_shares": {"Si": 0.04, "O": 0.96, "Hf": 0.0, "Ga": 0.0, "Mo": 0.0}, "lowest_empty_state_shares": {"Si": 0.0, "O": 0.39, "Hf": 0.04, "Ga": 0.02, "Mo": 0.56}, "threshold_shift_V": 0.172, "largest_force_left_eV_per_angstrom": 0.098, "dopants": {"Ga": {"effective_coordination_number": 4.08, "oxygen_bond_angstrom": 1.864, "share_of_its_oxygens_on_Si": 0.26, "share_of_its_oxygens_on_Hf": 0.47}, "Mo": {"effective_coordination_number": 3.91, "oxygen_bond_angstrom": 1.772, "share_of_its_oxygens_on_Si": 0.0, "share_of_its_oxygens_on_Hf": 0.5}}, "Si_O_Si_bridges": 45, "oxygens_on_one_Si": 6, "O_O_bonds": 0}, "structure_from_the_learned_potentials": {"cell_angstrom": [10.5, 10.5, 29.0], "elements": "Si O Si Si Si O O O O Si O O Si O O O O O Si O O Si O O Si Si O Si O Si O O O O Si O O Si O Si O O O Si Si O Si Si Si O Si O O O Si O O O O O O O O Si O O O O O Si O O O Hf Hf Hf Hf Hf Hf O Hf O Hf O O O O O Hf Hf O O O O Hf O O O Hf O O O O O Hf O O O O Hf Hf Hf Hf O O O O O O O O Hf O Hf O O O Hf O O O O Hf O O O O Hf O Hf O O Hf O O O Ga O O Mo O O O Mo O O Ga O O Ga O O Ga O O Ga Ga", "tags": "11110110001110111110001100100110001001000111100100111100011001000011011112122121111121212221122221111212121121221211221111211221112211222222122211111111111111111111111", "positions_angstrom": [[9.215, 8.855, 11.904], [8.478, 10.288, 12.04], [5.543, 8.315, 10.949], [2.671, 7.943, 9.253], [8.864, 7.868, 6.317], [9.9, 2.008, 11.78], [2.269, 7.983, 10.821], [5.533, 2.681, 6.654], [7.373, 4.471, 6.014], [2.384, 2.802, 8.87], [1.884, 7.866, 13.394], [9.299, 3.965, 10.249], [4.645, 5.275, 11.714], [10.433, 10.126, 8.545], [3.168, 9.434, 8.933], [8.624, 1.147, 9.735], [8.855, 8.139, 10.476], [3.316, 1.574, 9.636], [7.851, 7.492, 9.356], [9.747, 3.645, 5.365], [7.304, 3.575, 8.458], [9.928, 2.061, 5.745], [5.67, 4.178, 12.398], [2.748, 10.22, 12.347], [4.35, 5.27, 8.774], [6.373, 3.944, 7.165], [4.983, 4.852, 10.179], [0.784, 9.171, 7.533], [3.167, 4.187, 8.655], [2.035, 3.892, 12.992], [7.31, 1.376, 18.19], [6.188, 0.344, 5.635], [8.029, 0.079, 7.481], [1.421, 7.861, 8.218], [0.044, 3.267, 10.986], [2.064, 2.247, 7.406], [4.922, 0.519, 7.988], [3.28, 1.064, 13.16], [10.311, 8.581, 6.396], [8.949, 4.845, 6.147], [3.718, 6.763, 8.854], [1.647, 3.968, 14.558], [8.927, 7.812, 13.227], [8.501, 4.542, 9.003], [4.122, 0.153, 9.354], [1.906, 10.106, 6.85], [2.13, 1.106, 6.273], [8.513, 1.254, 11.364], [5.07, 1.144, 6.488], [5.334, 5.141, 7.506], [6.074, 2.67, 12.888], [6.616, 8.427, 12.132], [4.943, 9.842, 10.583], [7.863, 5.9, 9.569], [7.746, 10.481, 5.875], [3.649, 1.097, 5.69], [9.071, 6.394, 5.642], [3.212, 4.908, 12.433], [4.833, 1.575, 12.93], [9.815, 1.931, 7.374], [0.899, 1.515, 5.274], [3.032, 0.725, 14.744], [9.45, 4.824, 7.704], [9.256, 0.728, 8.313], [8.181, 7.773, 7.802], [7.981, 8.925, 5.435], [0.73, 4.242, 12.071], [7.2, 2.064, 11.859], [8.751, 1.072, 5.158], [1.836, 8.857, 12.136], [6.327, 7.964, 9.571], [1.091, 2.921, 9.803], [8.78, 9.178, 19.926], [7.133, 9.264, 23.413], [3.364, 10.034, 16.262], [8.883, 6.68, 22.314], [5.381, 1.428, 22.312], [5.358, 7.59, 18.68], [5.381, 6.678, 22.315], [3.607, 6.392, 18.621], [7.236, 5.157, 19.741], [7.092, 9.101, 18.034], [8.948, 2.574, 17.84], [3.764, 8.835, 18.107], [1.88, 0.059, 23.782], [2.107, 4.007, 19.77], [0.136, 5.272, 21.835], [1.924, 8.517, 16.393], [0.132, 9.267, 23.414], [1.881, 6.678, 22.318], [0.129, 0.021, 21.83], [1.892, 1.259, 20.147], [1.625, 6.556, 20.212], [3.63, 0.016, 21.828], [0.132, 4.015, 23.416], [7.133, 2.542, 22.024], [1.88, 2.865, 23.839], [5.537, 6.417, 20.283], [8.979, 7.777, 18.47], [5.446, 10.365, 16.384], [8.989, 6.368, 20.179], [8.883, 8.116, 23.841], [8.167, 0.326, 15.718], [5.381, 0.057, 23.784], [7.177, 10.455, 19.717], [0.133, 7.797, 22.024], [6.942, 3.73, 17.209], [0.07, 1.39, 18.18], [8.88, 0.058, 23.788], [3.644, 10.276, 19.69], [8.883, 1.429, 22.313], [3.632, 9.265, 23.412], [0.08, 10.438, 19.715], [1.882, 8.118, 23.842], [1.953, 9.203, 19.971], [2.946, 0.66, 17.891], [7.134, 0.015, 21.828], [3.631, 7.791, 22.026], [5.462, 6.25, 13.827], [8.886, 1.166, 20.214], [4.723, 6.946, 11.494], [5.539, 2.623, 18.24], [0.131, 2.549, 22.021], [1.975, 2.464, 18.424], [0.141, 9.0, 18.311], [7.133, 7.791, 22.025], [8.879, 5.307, 23.785], [1.871, 7.787, 18.531], [5.431, 9.194, 19.971], [8.695, 8.141, 16.404], [5.382, 2.865, 23.838], [3.628, 5.264, 21.832], [0.288, 5.142, 19.612], [5.28, 1.256, 19.896], [7.129, 5.265, 21.83], [3.631, 2.542, 22.024], [5.38, 5.306, 23.788], [3.63, 4.013, 23.415], [8.883, 2.866, 23.841], [1.879, 1.43, 22.31], [8.914, 3.939, 19.287], [5.382, 8.116, 23.838], [7.132, 4.013, 23.413], [1.882, 5.308, 23.795], [0.669, 3.874, 17.612], [5.434, 4.04, 19.617], [1.619, 7.325, 15.049], [9.226, 3.511, 15.965], [2.404, 2.34, 12.677], [7.1, 9.595, 16.163], [0.201, 6.187, 15.319], [3.743, 3.051, 17.661], [6.676, 2.871, 14.382], [4.56, 7.012, 15.151], [4.101, 8.656, 14.788], [6.718, 8.523, 14.792], [0.408, 4.351, 15.804], [5.465, 6.982, 16.644], [7.221, 6.548, 18.375], [7.053, 7.246, 13.412], [0.141, 6.497, 18.14], [0.279, 9.242, 11.92], [3.719, 5.038, 19.888], [7.847, 5.794, 14.609], [3.061, 6.123, 15.424], [9.13, 7.044, 15.035], [7.512, 4.089, 15.399]]}, "structure_after_r2SCAN": {"cell_angstrom": [10.5, 10.5, 29.0], "elements": "Si O Si Si Si O O O O Si O O Si O O O O O Si O O Si O O Si Si O Si O Si O O O O Si O O Si O Si O O O Si Si O Si Si Si O Si O O O Si O O O O O O O O Si O O O O O Si O O O Hf Hf Hf Hf Hf Hf O Hf O Hf O O O O O Hf Hf O O O O Hf O O O Hf O O O O O Hf O O O O Hf Hf Hf Hf O O O O O O O O Hf O Hf O O O Hf O O O O Hf O O O O Hf O Hf O O Hf O O O Ga O O Mo O O O Mo O O Ga O O Ga O O Ga O O Ga Ga", "tags": "11110110001110111110001100100110001001000111100100111100011001000011011112122121111121212221122221111212121121221211221111211221112211222222122211111111111111111111111", "positions_angstrom": [[9.429, 9.077, 11.696], [8.605, 10.436, 11.992], [5.651, 8.446, 10.911], [2.697, 7.967, 9.234], [8.864, 7.868, 6.317], [10.024, 2.144, 11.802], [2.408, 8.097, 10.834], [5.533, 2.681, 6.654], [7.373, 4.471, 6.014], [2.384, 2.802, 8.87], [1.908, 8.355, 13.378], [9.317, 4.032, 10.254], [4.792, 5.446, 11.646], [10.433, 10.126, 8.545], [3.208, 9.446, 8.895], [8.69, 1.245, 9.734], [8.952, 8.276, 10.356], [3.31, 1.589, 9.632], [7.895, 7.54, 9.346], [9.747, 3.645, 5.365], [7.304, 3.575, 8.458], [9.928, 2.061, 5.745], [5.856, 4.457, 12.4], [2.921, 10.516, 12.2], [4.35, 5.27, 8.774], [6.373, 3.944, 7.165], [5.064, 4.907, 10.149], [0.784, 9.171, 7.533], [3.167, 4.187, 8.655], [2.184, 4.134, 12.842], [7.836, 2.088, 17.899], [6.188, 0.344, 5.635], [8.029, 0.079, 7.481], [1.421, 7.861, 8.218], [0.107, 3.401, 10.969], [2.064, 2.247, 7.406], [4.922, 0.519, 7.988], [3.46, 1.37, 12.99], [10.311, 8.581, 6.396], [8.949, 4.845, 6.147], [3.718, 6.763, 8.854], [1.925, 4.229, 14.426], [9.255, 8.023, 12.988], [8.493, 4.574, 9.002], [4.125, 0.182, 9.34], [1.906, 10.106, 6.85], [2.13, 1.106, 6.273], [8.634, 1.417, 11.36], [5.07, 1.144, 6.488], [5.334, 5.141, 7.506], [6.288, 2.966, 12.916], [6.762, 8.593, 12.043], [4.988, 9.928, 10.558], [7.892, 5.95, 9.601], [7.746, 10.481, 5.875], [3.649, 1.097, 5.69], [9.071, 6.394, 5.642], [3.342, 5.153, 12.319], [5.026, 1.897, 12.904], [9.815, 1.931, 7.374], [0.899, 1.515, 5.274], [3.199, 1.12, 14.577], [9.45, 4.824, 7.704], [9.256, 0.728, 8.313], [8.181, 7.773, 7.802], [7.981, 8.925, 5.435], [0.828, 4.442, 11.981], [7.382, 2.287, 11.908], [8.751, 1.072, 5.158], [1.978, 9.168, 12.007], [6.384, 8.053, 9.529], [1.093, 2.975, 9.778], [9.398, 9.987, 19.633], [7.772, 10.098, 23.141], [3.924, 10.586, 16.038], [9.522, 7.514, 22.042], [6.019, 2.262, 22.04], [5.98, 8.361, 18.431], [6.019, 7.511, 22.043], [4.229, 7.151, 18.452], [7.828, 5.933, 19.453], [7.709, 9.826, 17.735], [9.553, 3.204, 17.849], [4.348, 9.577, 17.936], [2.518, 0.893, 23.51], [2.699, 4.766, 19.506], [0.774, 6.105, 21.563], [2.541, 9.02, 16.268], [0.771, 10.1, 23.142], [2.519, 7.512, 22.046], [0.767, 0.854, 21.558], [2.561, 2.058, 19.872], [2.233, 7.308, 19.983], [4.268, 0.85, 21.556], [0.771, 4.848, 23.144], [7.771, 3.375, 21.752], [2.518, 3.699, 23.567], [6.221, 7.247, 20.028], [9.603, 8.522, 18.191], [5.968, 10.862, 15.986], [9.589, 7.182, 19.902], [9.522, 8.949, 23.569], [8.645, 0.822, 15.243], [6.019, 0.89, 23.512], [7.77, 11.199, 19.429], [0.771, 8.631, 21.752], [7.466, 4.549, 17.164], [0.729, 2.058, 17.92], [9.518, 0.891, 23.516], [4.249, 11.074, 19.436], [9.521, 2.263, 22.041], [4.271, 10.098, 23.14], [0.72, 11.164, 19.447], [2.52, 8.952, 23.57], [2.556, 10.003, 19.758], [3.624, 1.414, 17.597], [7.772, 0.848, 21.556], [4.269, 8.624, 21.754], [5.815, 6.559, 13.827], [9.511, 2.017, 19.866], [4.858, 7.087, 11.466], [6.076, 3.397, 18.061], [0.77, 3.382, 21.749], [2.582, 3.211, 18.147], [0.771, 9.731, 18.061], [7.771, 8.625, 21.753], [9.517, 6.14, 23.513], [2.497, 8.517, 18.358], [6.065, 10.006, 19.699], [9.308, 8.729, 16.114], [6.02, 3.698, 23.566], [4.266, 6.098, 21.56], [0.868, 5.891, 19.372], [5.889, 2.058, 19.699], [7.768, 6.099, 21.558], [4.269, 3.375, 21.752], [6.018, 6.14, 23.516], [4.269, 4.847, 23.143], [9.522, 3.699, 23.569], [2.517, 2.264, 22.038], [9.515, 4.716, 19.158], [6.02, 8.95, 23.566], [7.77, 4.846, 23.141], [2.52, 6.142, 23.523], [1.131, 4.547, 17.464], [5.995, 4.818, 19.449], [1.988, 7.794, 15.04], [9.637, 3.927, 15.86], [2.575, 2.61, 12.455], [7.637, 10.108, 15.808], [0.579, 6.624, 15.204], [4.324, 3.871, 17.411], [6.927, 3.275, 14.397], [4.91, 7.479, 15.022], [4.511, 9.1, 14.5], [7.26, 8.912, 14.558], [0.76, 4.818, 15.636], [5.887, 7.657, 16.464], [7.832, 7.304, 18.076], [7.398, 7.469, 13.276], [0.771, 7.23, 17.905], [0.46, 9.568, 11.598], [4.296, 5.767, 19.655], [8.264, 6.174, 14.496], [3.409, 6.583, 15.34], [9.535, 7.489, 14.804], [7.923, 4.504, 15.295]]}, "run_times": ["melt and quench of 2 cells with the learned potential PET-MAD, 64 runs (167 atoms): 2,276 to 6,122 s each on 4 vCPUs (AMD EPYC, Intel Xeon).", "r²SCAN relaxation, 128 runs (167 atoms): 87 to 890 s each on 16 vCPUs (AMD EPYC, Intel Xeon).", "HSE06 single point, 4 runs (167 atoms): 673 to 1,024 s each on 16 vCPUs (AMD EPYC, Intel Xeon)."]}